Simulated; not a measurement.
{"formula": "Ca3BiAs", "space_group": "Pmmn", "property": "orbital make-up of the electronic states", "method": {"name": "r²SCAN+rVV10, with Löwdin's projections of the states", "program": "our DFT code", "known_error": "In our tests on 61 crystals, our DFT code and VASP agreed within 0.05 eV on a centre and 1 point on a share nine times in ten, but another choice of orbitals often changes a share by 10 to 60% of itself, and typically moves a centre by 0.1 eV, or by 0.3 for an early metal's d and 0.7 for a metal's p."}, "notes": ["Our DFT code projects the states on free atoms' orbitals, made orthogonal by Löwdin's method, and our own script averages over energy, so counts and shares are approximate.", "A shell's centre is the mean energy of the middle 80% of its filled states, over all its element's atoms, and its marks are the means around their 10% and 90% points. Its count includes its share of the bonds, so a formally empty shell has one too.", "Energies are from the valence-band top, and states are counted down to −17 eV. A shell may have gaps between its marks, so its centre is a mean and needn't be a level. Weight in a distant band can pull a mark far out, and the centre too.", "The shares of the highest filled and the lowest empty state are means over any states that are degenerate with them. Those within 0.3 eV can differ, since a flatter band nearby can outweigh that state.", "The rest of the states lies in shells that aren't named, such as most elements' outer s, or in no orbital, as between the atoms. Most metals' empty p shells aren't projected on, so their neighbours' counts and shares take in part of that weight.", "The empty d shell of Ca is projected on for the shares, and not for the counts.", "The d shell of Ca is wide enough to take in part of the neighbours' states, so its weight in the filled states can be too high.", "These states are calculated without spin–orbit coupling, which would split Bi 6p.", "The remaining notes are on the crystal's structure and ground state.", "Without spin–orbit coupling, the gap in r²SCAN+rVV10 of a compound of Pb, Bi or Po can be far wider than the real one, as it is in PbTe and Bi₂Te₃.", "With spin–orbit coupling a gap in r²SCAN+rVV10 is usually too narrow, so it needn't be nearer the real one than the gap without."], "structure": {"origin_choice": 2, "cell": {"a": 4.583, "b": 7.231, "c": 9.14}, "sites": [["Ca", "2a", 0.25, 0.25, 0.0728], ["Ca", "4e", 0.25, 0.0098, 0.6611], ["Bi", "2b", 0.25, 0.75, 0.1514], ["As", "2a", 0.25, 0.25, 0.3951]], "relaxed_in": "r²SCAN+rVV10", "starting_structure": "a calculated one from the Alexandria database"}, "values": {"filled_shells": {"Bi 6s": {"electrons_per_atom": 1.8, "centre_eV": -9.89, "lower_mark_eV": -10.2, "upper_mark_eV": -9.3}, "Bi 6p": {"electrons_per_atom": 4.9, "centre_eV": -1.27, "lower_mark_eV": -2.6, "upper_mark_eV": -0.4}, "As 4s": {"electrons_per_atom": 1.8, "centre_eV": -9.8, "lower_mark_eV": -10.1, "upper_mark_eV": -9.2}, "As 4p": {"electrons_per_atom": 5.0, "centre_eV": -1.74, "lower_mark_eV": -2.7, "upper_mark_eV": -0.8}}, "shares_within_0.3_eV_of_the_valence_band_top_percent": {"Bi 6p": 52, "Ca 3d": 23, "As 4p": 22, "the rest": 3}, "shares_within_0.3_eV_of_the_conduction_band_bottom_percent": {"Ca 3d": 70, "As 4p": 2, "Bi 6p": 2, "the rest": 25}, "shares_of_the_highest_filled_state_percent": {"Bi 6p": 42, "As 4p": 32, "Ca 3d": 23, "the rest": 3}, "shares_of_the_lowest_empty_state_percent": {"Ca 3d": 65, "Bi 6p": 7, "the rest": 28}}, "ground_state": {"method": "r²SCAN+rVV10", "program": "our DFT code", "energy_above_hull_meV_per_atom": 0, "magnetic_order": "none"}, "run_times": {"this_property": ["Our DFT code, r²SCAN+rVV10 single point with density of states, 2 runs (10 atoms, 112 k-points, 576-point k-mesh for the density of states): 26 to 32 s each on 16 vCPUs (AMD EPYC).", "Of these, the runs added for the analysis of the shells (methods run: r²SCAN+rVV10) used 6.9 vCPU-minutes.", "Of these, the runs added for the analysis of the band edges (methods run: r²SCAN+rVV10) used 8.5 vCPU-minutes.", "A calculation may also rest on runs that weren't added for it."]}}